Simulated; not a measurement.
{"formula": "NaBrO2·3H2O", "space_group": "P-1", "property": "band gap under pressure", "method": {"name": "r²SCAN+rVV10, from cells of slightly less and more volume with the shape and atoms relaxed, at 0 K", "program": "dft", "known_error": "In our tests of r²SCAN on nine mostly stiff crystals without moments, the gap's dE/d ln V was on average 1.0 eV from the measured one and its dE/dP 7 meV per GPa, though a soft crystal's error per GPa can be many times that."}, "notes": ["Its molecules, chains or layers are only weakly bound to one another, so the modulus, and any slope per GPa, is rough.", "The remaining notes are on the crystal's structure and ground state.", "The gap in r²SCAN+rVV10 is typically 20 to 30% too narrow, by our tests."], "caution": "Some of these results are doubtful; see the notes after them.", "values": {"gap_slope_with_pressure_meV_per_GPa": -1.7, "gap_slope_with_log_volume_eV": 0.03, "least_direct_gap_slope_with_log_volume_eV": -0.15, "hydrostatic_bulk_modulus_GPa": 20.1}, "structure": {"cell": {"a": 5.262, "b": 6.392, "c": 8.77, "alpha": 72.18, "beta": 86.57, "gamma": 69.93}, "sites": [["Na", "2i", 0.2313, 0.0455, 0.0993], ["H", "2i", 0.0929, 0.9233, 0.6491], ["H", "2i", 0.1197, 0.8264, 0.4326], ["H", "2i", 0.2009, 0.1712, 0.7613], ["H", "2i", 0.2412, 0.5947, 0.0635], ["H", "2i", 0.3036, 0.3721, 0.7611], ["H", "2i", 0.3646, 0.7283, 0.9167], ["Br", "2i", 0.3728, 0.3376, 0.3804], ["O", "2i", 0.0097, 0.9259, 0.3336], ["O", "2i", 0.2181, 0.7523, 0.99], ["O", "2i", 0.3005, 0.6521, 0.6168], ["O", "2i", 0.3184, 0.2116, 0.8216], ["O", "2i", 0.3235, 0.3185, 0.1934]], "relaxed_in": "r²SCAN+rVV10", "starting_structure": "a calculated one from the Materials Project"}, "ground_state": {"method": "r²SCAN+rVV10", "program": "dft", "energy_above_hull_meV_per_atom": 70, "band_gap_eV": 2.59, "magnetic_order": "none"}, "notes_on_the_results": {"notes": ["With 2% less and more volume (steps of 0.02 in ln V), and the shape and atoms relaxed, the pressure changes by +0.42 and −0.38 GPa, which is a bulk modulus of 20.1 GPa. Each 1% of volume changes a by 0.36%, b by 0.19% and c by 0.37%, and the angles too.", "The r²SCAN+rVV10 gap changes by +2 meV when squeezed and by +4 meV when stretched, so dE/d ln V is 0.03 eV and dE/dP is −1.7 meV per GPa. The two sides differ, so that slope is rough.", "The least direct gap changes by +6 meV when squeezed and by 0 meV when stretched, so its dE/d ln V is −0.15 eV and its dE/dP is 7.4 meV per GPa. The two sides differ, so that slope is rough.", "A slope of under 1 eV in the volume is within the method's error, so even its sign is unsure."]}, "run_times": {"this_property": ["r²SCAN+rVV10 relaxation in a fixed cell, 11 runs (26 atoms, 160 k-points): from 14 s (1 step) to 34 s (6 steps) on 16 vCPUs (AMD EPYC), summing to 4.7 min.", "r²SCAN+rVV10 single point with band energies, 3 runs (26 atoms, 48 k-points, bands at 96 k-points): 9 to 13 s each on 16 vCPUs (AMD EPYC), summing to 31 s.", "Together these used 83 vCPU-minutes."]}}